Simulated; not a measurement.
{"material": "amorphous Zr₇₃Al₂₇", "nominal_atomic_percent": {"Al": 27.0, "Zr": 73.0}, "how_its_cells_were_made": "The learned potential PET-MAD-S 1.6 cooled 6 melts of about 100 atoms (starting temperature 2000 to 2500 K) at 22 to 81 K/ps, with its pressure corrected to DFT's, to 45% of their starting temperature, and then to 300 K in a few ps. VASP, in r²SCAN at one k-point, without spin, then relaxed each glass's atoms and volume at 0 K. So fast a quench leaves more disorder than a real glass has, and the composition may really crystallise or unmix.", "cell": "Number 3 of 6. One cell's values scatter about the glass's.", "atoms_in_the_cell": {"Al": 26, "Zr": 71}, "structure": {"method": "A learned potential's quench, relaxed in r²SCAN by VASP.", "cubic_cell_side_angstrom": 12.739, "positions_angstrom": {"Al": [[0.39, 0.48, 4.56], [7.22, 10.69, 1.33], [10.4, 9.19, 4.86], [4.79, 8.41, 10.71], [0.33, 5.39, 5.44], [4.37, 0.03, 10.93], [9.21, 11.91, 10.31], [8.58, 6.45, 12.54], [0.26, 10.45, 8.28], [9.16, 0.79, 8.02], [2.69, 4.94, 0.18], [5.55, 10.12, 5.63], [7.74, 0.69, 2.39], [2.74, 7.34, 9.39], [7.28, 4.35, 5.12], [2.05, 7.27, 4.61], [2.92, 4.45, 4.37], [4.82, 3.75, 0.97], [1.62, 0.17, 9.94], [7.91, 4.86, 10.28], [2.15, 12.48, 12.48], [3.32, 11.35, 5.3], [0.86, 5.45, 2.1], [8.65, 6.59, 4.49], [12.73, 3.28, 0.64], [1.13, 8.09, 2.34]], "Zr": [[8.1, 1.17, 5.32], [10.08, 2.02, 0.98], [5.63, 2.87, 10.89], [10.35, 6.83, 6.93], [12.65, 8.15, 6.51], [9.28, 9.3, 11.82], [7.64, 3.14, 7.85], [6.55, 0.61, 9.05], [9.04, 3.14, 3.39], [7.63, 3.46, 0.46], [2.48, 11.96, 2.6], [6.98, 5.63, 2.31], [6.51, 10.61, 10.75], [7.59, 11.13, 7.62], [9.87, 11.89, 0.59], [3.59, 9.31, 3.24], [5.61, 2.72, 3.47], [3.12, 1.54, 4.8], [0.75, 10.21, 4.64], [8.0, 8.73, 6.42], [10.32, 4.46, 5.6], [11.89, 10.82, 11.09], [0.17, 8.26, 10.21], [4.27, 10.52, 0.37], [5.08, 6.58, 5.12], [5.28, 5.61, 9.05], [6.23, 8.14, 0.43], [4.36, 11.34, 8.25], [12.06, 1.1, 11.61], [7.51, 7.88, 9.89], [8.17, 10.99, 4.26], [11.71, 0.28, 8.87], [8.9, 2.02, 10.68], [10.49, 5.05, 1.66], [11.65, 7.56, 0.4], [12.39, 3.14, 3.59], [4.9, 3.64, 6.5], [7.13, 0.35, 12.31], [1.56, 12.61, 7.07], [10.49, 4.12, 11.6], [1.1, 10.09, 0.47], [2.91, 4.53, 9.94], [0.49, 2.81, 9.56], [3.95, 6.39, 2.24], [10.47, 0.06, 3.58], [5.44, 0.47, 6.2], [11.12, 1.76, 6.26], [5.23, 8.31, 7.84], [10.89, 11.51, 6.36], [2.78, 5.74, 7.0], [2.59, 9.07, 6.94], [1.19, 2.99, 6.61], [10.15, 9.58, 8.69], [2.54, 2.4, 11.81], [2.57, 7.68, 12.4], [3.58, 1.82, 8.56], [10.45, 3.82, 8.59], [6.5, 8.56, 3.39], [0.11, 5.62, 8.35], [5.41, 5.81, 11.93], [10.35, 6.76, 10.14], [9.08, 8.42, 2.2], [11.52, 10.03, 2.36], [11.55, 6.93, 3.71], [0.33, 5.47, 11.38], [4.63, 0.96, 0.95], [2.39, 2.71, 2.1], [12.67, 0.37, 1.61], [2.5, 10.17, 10.3], [7.58, 6.01, 7.42], [5.33, 12.0, 3.32]]}}, "density": {"method": "The volume that VASP's r²SCAN gave after the learned potential's quench.", "known_error": "Against 31 measured amorphous metals it was 3% high on average, and its root-mean-square error in a change was 9%.", "g_per_cm3": 5.77}, "resistivity": {"method": "Calculated by the Kubo–Greenwood formula, in r²SCAN without spin, by our plane-wave PAW DFT code, at 500 eV on a shifted 3×3×3 mesh. The formula's delta function is broadened to a half-width of 0.1 eV at 1/e of its height. The conductivity is averaged over the axes. The structure is VASP's relaxed one, with no thermal motion, so the temperature enters only by the Fermi function. Spin–orbit coupling, localisation beyond the cell, and a real sample's impurities, voids and surfaces are left out.", "known_error": "It narrowly missed our bar on 93 measured amorphous metals with under 40% of Mn, Fe and Co. It was about 10% low on average, and the root-mean-square error of the logarithm was 26% (32% among films), against 53% for one constant. By a split made afterwards, the 71 that are based on transition metals give 21% against 28%, with 83% of clearly different pairs in the right order, where our bar is 85%. All ten that measure over 300 µΩ cm came out at 0.4 to 0.7 of that. Only one of the 93 held nitrogen, and none was a boride or phosphide of an early transition metal.", "at_300_k_microohm_cm": 163.0, "at_other_broadenings_microohm_cm": {"0.05 eV": 168.0, "0.2 eV": 162.0, "0.4 eV": 158.0}, "notes_on_the_results": {"cautions": ["Among the checked alloys that were calculated at 100 to 200 µΩ cm, one constant did as well as this method (22%), so a small difference from another such alloy may not be real."]}}, "density_of_states": {"method": "Our sums over the same levels, in r²SCAN without spin, by our plane-wave PAW DFT code, each broadened by exp(−x²/s²) with s = 0.15 eV, and counting both spins.", "known_error": "It wasn't checked against measurements. A measured Sommerfeld coefficient is larger than the bare one, by the electrons' coupling to vibrations and spins.", "at_the_fermi_level_per_ev_and_atom": 0.93}, "run_times": ["r²SCAN ground state and Kubo–Greenwood sums in our DFT code (97 atoms): 227 s on 16 vCPUs (AMD EPYC)."]}